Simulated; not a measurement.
{"title": "On LiF(100), one Li atom takes 1 CH₃ in exchange for the surface's halide", "sort": "ligand exchange", "process": "A model of a step in thermal atomic layer etching. Materials and reagents are varied systematically, so this pair needn't be a known or workable etch.", "surface": "LiF(100). The reacting atom is one of the top Li atoms, chosen for its low coordination. It starts with 5 F as neighbours, of which no F is terminal.", "notation": "Each energy is that of its equation's right side less the left, so it's negative where energy is released. What isn't in square brackets is a gas.", "series": [{"series": "On fluorides and fluorinated surfaces, a metal atom takes 1 CH₃ in exchange for the surface's halide", "what_changes": "the surface", "here": "LiF(100)"}, {"series": "On LiF(100), one Li atom takes 1 of an anionic ligand in exchange for the surface's halide", "what_changes": "the ligand", "here": "CH₃"}, {"series": "On fluorides and fluorinated surfaces, a metal atom takes as many CH₃ as its valence", "what_changes": "the surface", "here": "LiF(100)"}], "method": {"slab": "The slab was cut from the crystal, at r²SCAN+rVV10's lattice, as a stoichiometric and nonpolar one whose ending the learned potential PET-MAD chose. Both its sides were relaxed in r²SCAN+rVV10 before its lowest atoms were held. For this record DFT relaxed all but the 60 held atoms of the slab's 150 (Li₇₅F₇₅), in a periodic cell of 11.58 by 11.58 Å at 118° (1.18 nm²) that is 27.5 Å high.", "dft": "Plane-wave PAW DFT in our DFT code, with a cutoff of 570 eV (around which the plane waves fade out), the Γ point alone, Gaussian smearing of 0.02 eV and a dipole correction. Each gas is one molecule in a box, at the same cutoff. Structures were converged on r²SCAN+rVV10's own forces, to 0.03 eV/Å unless a doubt says otherwise, by our optimiser, in which a learned potential only chooses the next point. Each energy is then a single point with a search for lower electronic states, magnetic ones included. The values in HSE06-D3(BJ), rev-vdW-DF2, RPBE and ωB97M-V are such single points on r²SCAN+rVV10's structures, and not those methods' own minima or saddles. RPBE has no dispersion term, so can put a state that dispersion binds, as it does a large adsorbed molecule, far too high.", "search": "Each changed surface was searched with the potential PET-MAD-S 1.6, learned from r²SCAN without spin, with D3(BJ) added, in 144 to 480 relaxations from random starts, short hot dynamics, ligands placed anew and hops of anions. Only forms in which every ligand is whole and bonded to the reacting atom, and no other metal atom has moved by over 1.6 Å, were counted. Those counts include a deeper search, from new starts and with more moves of anions, for the surface without its Li atom and 1 F. The vacancy was also searched without the limit on moves, which gained 0.1 eV at most. Molecules' shapes and spins were searched with the learned potential OrbMol-v2. DFT relaxed the lowest one or few of each, and its own lowest is given. A lower form may exist.", "crystal": "The bulk crystal is LiF in the space group Fm-3m, relaxed in r²SCAN+rVV10, with a 9×9×9 mesh of k-points."}, "known_errors": ["This sort missed our check against the temperatures at which chlorosilanes and TiCl₄ begin to etch fluoride powders, which tests only an order. Over 17 cases, the energy of an atom's whole removal from one flat face in r²SCAN+rVV10 put 28 of 38 like pairs (74%) in the measured order, where the mark was 75% and chance gives 50%. Those cases rest on seven slabs, and no other ligand or sort of surface was tested.", "A search with twice the effort and another seed led DFT to a form of one of the changed surfaces over 0.1 eV lower in 11 of 46 repeated cases (by up to 1.33 eV). Those repeats were made without any deeper search. On halides, slabs with 1.5 to 2.1 times the atoms changed 12 cases' energies by 0.076 eV on average (2.1% of their mean size), and by at most 0.22. VASP, on the same structures and where it found the same total moments, changed 26 cases' energies by 0.035 eV on average (1.3% of their mean size), and by at most 0.18. A finer k-mesh changed 24 cases' energies by 0.007 eV on average (0.2% of their mean size), and by at most 0.08.", "With two or more ligands on the atom, one search alone can miss a far lower form. ", "Molecules and crystals passed our check of the changes between like cases, against measured or tabulated enthalpies, which include the vibrations that these energies lack. r²SCAN+rVV10's mean errors, with their shares of the enthalpies' mean size, were 0.17 eV (5%) for 19 sublimations of halides, 0.10 eV (9%) for 13 gaseous dimers and adducts, 0.31 eV (33%) for 9 gas reactions that each exchange two to four F for Cl (half of it from InF₃ alone) and 0.33 eV (35%) for 4 reactions that form gaseous acetylacetonates. In the first two groups its values mostly lie above the enthalpies. On r²SCAN+rVV10's structures the four shares were 4, 8, 50 and 52% in HSE06-D3(BJ); 11, 10, 39 and 46% in rev-vdW-DF2; 43, 42, 41 and 53% in RPBE; 4, 5, 35 and 24% in ωB97M-V.", "Energies are electronic ones, extrapolated to no smearing, with no zero-point, thermal or entropy terms and no spin–orbit coupling. They hold for this slab and coverage, and the slab's size wasn't varied for this case.", "These are differences between minima. No barrier was calculated, nor any decomposition of the ligands, and each gas is the one written molecule, though some would condense or form larger ones."], "values": [{"quantity": "energy to take up the last ligand from its acid", "definition": "[the starting surface] + CH₄ → [the surface with 1 CH₃ on its Li atom and 1 F fewer] + HF", "eV": {"r²SCAN+rVV10": 3.65, "HSE06-D3(BJ)": 3.46, "rev-vdW-DF2": 3.58, "RPBE": 3.62, "ωB97M-V": 3.57}, "agreement": "The 4 methods with dispersion agree on the sign, and span 0.19 eV, or 5% of r²SCAN+rVV10's value. RPBE, without dispersion, has the same sign as r²SCAN+rVV10."}, {"quantity": "energy for the atom to leave with its ligands", "definition": "[the surface with 1 CH₃ on its Li atom and 1 F fewer] → [the surface without its Li atom and 1 F] + Li(CH₃)", "eV": {"r²SCAN+rVV10": 3.17, "HSE06-D3(BJ)": 3.33, "rev-vdW-DF2": 2.83, "RPBE": 2.21, "ωB97M-V": 3.08}, "agreement": "The 4 methods with dispersion agree on the sign, and span 0.50 eV, or 16% of r²SCAN+rVV10's value. RPBE, without dispersion, has the same sign as r²SCAN+rVV10."}, {"quantity": "energy for the atom to leave as its plain halide", "definition": "[the starting surface] → [the surface without its Li atom and 1 F] + LiF", "eV": {"r²SCAN+rVV10": 4.18, "HSE06-D3(BJ)": 4.22, "rev-vdW-DF2": 3.79, "RPBE": 3.25, "ωB97M-V": 4.07}, "agreement": "The 4 methods with dispersion agree on the sign, and span 0.43 eV, or 10% of r²SCAN+rVV10's value. RPBE, without dispersion, has the same sign as r²SCAN+rVV10."}, {"quantity": "energy of the whole removal from this site", "definition": "[the starting surface] + CH₄ → [the surface without its Li atom and 1 F] + Li(CH₃) + HF", "eV": {"r²SCAN+rVV10": 6.83, "HSE06-D3(BJ)": 6.79, "rev-vdW-DF2": 6.42, "RPBE": 5.82, "ωB97M-V": 6.65}, "agreement": "The 4 methods with dispersion agree on the sign, and span 0.41 eV, or 6% of r²SCAN+rVV10's value. RPBE, without dispersion, has the same sign as r²SCAN+rVV10."}, {"quantity": "energy of the whole removal from the bulk crystal", "definition": "[one Li atom's share of the bulk crystal] + CH₄ → Li(CH₃) + HF", "eV": {"r²SCAN+rVV10": 5.67, "HSE06-D3(BJ)": 5.69, "rev-vdW-DF2": 5.36, "RPBE": 4.91, "ωB97M-V": 5.51}, "agreement": "The 4 methods with dispersion agree on the sign, and span 0.33 eV, or 6% of r²SCAN+rVV10's value. RPBE, without dispersion, has the same sign as r²SCAN+rVV10."}, {"quantity": "energy to take up the last ligand from another reagent", "definition": "[the starting surface] + Al(CH₃)₃ → [the surface with 1 CH₃ on its Li atom and 1 F fewer] + AlF(CH₃)₂", "eV": {"r²SCAN+rVV10": 1.48, "HSE06-D3(BJ)": 1.42, "rev-vdW-DF2": 1.48, "RPBE": 1.56, "ωB97M-V": 1.45}, "agreement": "The 4 methods with dispersion agree on the sign, and span 0.06 eV, or 4% of r²SCAN+rVV10's value. RPBE, without dispersion, has the same sign as r²SCAN+rVV10."}, {"quantity": "energy of the whole removal from this site by that reagent", "definition": "[the starting surface] + Al(CH₃)₃ → [the surface without its Li atom and 1 F] + Li(CH₃) + AlF(CH₃)₂", "eV": {"r²SCAN+rVV10": 4.66, "HSE06-D3(BJ)": 4.75, "rev-vdW-DF2": 4.31, "RPBE": 3.76, "ωB97M-V": 4.53}, "agreement": "The 4 methods with dispersion agree on the sign, and span 0.44 eV, or 9% of r²SCAN+rVV10's value. RPBE, without dispersion, has the same sign as r²SCAN+rVV10."}], "states": {"about": "All of these are r²SCAN+rVV10's, unless a key names another method. An atom's number is its place in the cell, and a bonded neighbour is any atom within about 1.3 times the sum of the covalent radii. A slab's gap and edges are those of the whole thin slab at its k-points, surface states and underside included, so they aren't the material's own. Where a molecule has no bound empty level, its LUMO is a state of its box. The dipole is the whole cell's, and is positive where its positive end is on top. Numbers differ from state to state. Positions are those of the reacting atom, its ligands and their bonded neighbours, or of the atoms around a vacancy, with the vacuum along +z.", "each": [{"state": "the starting surface", "formula": "Li₇₅F₇₅", "bonded_neighbours_Å": {"Li52": "F110 1.95, F129 1.99, F124 1.99, F122 1.99, F123 1.99"}, "bonds_that_tie_it_to_the_surface_Å": {"Li52": [1.95, 1.99, 1.99, 1.99, 1.99]}, "bader_charges_e": {"Li52": 0.92}, "gap_eV": {"r²SCAN+rVV10": 7.77, "HSE06-D3(BJ)": 8.75}, "band_edges_from_the_vacuum_eV": {"r²SCAN+rVV10": {"highest_filled": -8.18, "lowest_empty": -0.41}, "HSE06-D3(BJ)": {"highest_filled": -9.27, "lowest_empty": -0.53}}, "dipole_e_Å": -0.02, "positions_Å": "Li52 5.80 5.79 13.93; F110 5.79 5.79 11.98; F122 6.81 7.50 13.99; F123 4.77 4.09 13.99; F124 7.50 4.77 13.99; F129 4.09 6.81 13.99"}, {"state": "the surface with 1 CH₃ on its Li atom and 1 F fewer", "formula": "Li₇₅CH₃F₇₄", "other_starts_relaxed_by_dft_lie_higher_by_eV": [0.0], "bonded_neighbours_Å": {"Li52": "F124 1.95, F110 1.96, F122 2.01, F123 2.02, H151 2.01, C150 2.30"}, "bonds_that_tie_it_to_the_surface_Å": {"Li52": [1.95, 1.96, 2.01, 2.02]}, "ligands'_bonds_to_metal_atoms_Å": ["CH₃: C150–Li52 2.30, C150–Li58 2.32, C150–Li61 2.34, C150–Li62 2.34"], "rise_from_its_starting_place_Å": 0.03, "bader_charges_e": {"Li52": 0.91, "C150": -0.63, "sum over the ligands": -0.86}, "gap_eV": {"r²SCAN+rVV10": 4.61, "HSE06-D3(BJ)": 5.09}, "band_edges_from_the_vacuum_eV": {"r²SCAN+rVV10": {"highest_filled": -5.27, "lowest_empty": -0.66}, "HSE06-D3(BJ)": {"highest_filled": -5.86, "lowest_empty": -0.77}}, "dipole_e_Å": -0.18, "positions_Å": "Li52 5.83 5.78 13.97; Li58 5.15 8.55 13.97; Li61 2.35 7.86 13.99; Li62 3.05 5.06 13.98; F110 5.77 5.81 12.00; F122 6.85 7.51 13.96; F123 4.77 4.05 13.96; F124 7.50 4.77 13.98; C150 4.12 6.81 15.11; H151 4.88 6.23 15.67; H152 4.19 7.79 15.62; H153 3.19 6.42 15.58"}, {"state": "CH₄", "formula": "CH₄", "bonded_neighbours_Å": {"H1": "C2 1.09"}, "bader_charges_e": {"H1": -0.01, "C2": 0.02}}, {"state": "HF", "formula": "HF", "bonded_neighbours_Å": {"H1": "F2 0.92"}, "bader_charges_e": {"H1": 0.72, "F2": -0.72}}, {"state": "the surface without its Li atom and 1 F", "formula": "Li₇₄F₇₄", "other_starts_relaxed_by_dft_lie_higher_by_eV": [0.29, 0.37], "bonded_neighbours_Å": {"F109": "Li59 1.89, Li22 1.92, Li50 1.93, Li53 1.93, Li51 1.97", "F123": "Li46 1.85, Li73 1.90, Li52 1.90, Li51 1.93", "F121": "Li57 1.85, Li74 1.89, Li73 1.93, Li50 1.95", "F122": "Li61 1.85, Li55 1.89, Li52 1.93, Li53 1.96", "Li59": "F92 1.85, F109 1.89, F112 1.97, F111 1.97, F113 2.01", "Li57": "F130 1.83, F121 1.85, F111 1.93, F126 1.95", "Li61": "F129 1.83, F122 1.85, F112 1.93, F127 1.94", "Li60": "F132 1.81, F127 1.90, F126 1.90, F113 1.91"}, "gap_eV": {"r²SCAN+rVV10": 7.39, "HSE06-D3(BJ)": 8.46}, "dipole_e_Å": -0.04, "positions_Å": "Li57 5.30 8.70 13.92; Li59 4.14 6.78 11.80; Li60 2.19 7.95 13.91; Li61 3.00 4.86 13.92; F109 5.76 5.81 11.91; F121 6.83 7.66 14.01; F122 4.63 3.99 14.01; F123 7.63 4.69 14.00"}, {"state": "Li(CH₃)", "formula": "LiCH₃", "bonded_neighbours_Å": {"Li1": "C2 1.96"}, "bader_charges_e": {"Li1": 0.91, "C2": -0.7}, "homo_lumo_gap_eV": {"r²SCAN+rVV10": 3.37, "HSE06-D3(BJ)": 3.34}, "positions_Å": "Li1 7.29 9.03 9.18; C2 7.93 8.00 7.63; H3 8.23 6.98 7.88; H4 7.17 7.90 6.84; H5 8.80 8.46 7.14"}, {"state": "LiF", "formula": "LiF", "bonded_neighbours_Å": {"Li1": "F2 1.57"}, "bader_charges_e": {"Li1": 0.93, "F2": -0.93}}, {"state": "Al(CH₃)₃", "formula": "AlC₃H₉", "bonded_neighbours_Å": {"Al1": "C2 1.95, C10 1.95, C6 1.95"}, "bader_charges_e": {"Al1": 2.35, "C10": -0.75}}, {"state": "AlF(CH₃)₂", "formula": "AlC₂H₆F", "bonded_neighbours_Å": {"Al1": "F2 1.66, C3 1.94, C7 1.94"}, "bader_charges_e": {"Al1": 2.41, "F2": -0.89, "C7": -0.77}}]}, "run_times": ["r²SCAN+rVV10 relaxation in our DFT code, with the learned potential PET-MAD choosing the steps, 9 runs (148 to 153 atoms): 31 to 205 s each on 16 vCPUs (AMD EPYC, Intel Xeon).", "r²SCAN+rVV10 single point in our DFT code, with a search for lower electronic states, 9 runs (148 to 153 atoms): 37 to 157 s each on 16 vCPUs (AMD EPYC, AMD EPYC 9755).", "search for low forms with the learned potential PET-MAD and D3(BJ), 5 runs (148 to 153 atoms): 1,147 to 4,570 s each on 16 vCPUs (AMD EPYC, Intel Xeon).", "search for low forms with the learned potential PET-MAD and D3(BJ) (150 atoms): 2,398 s on 32 vCPUs (AMD EPYC).", "rev-vdW-DF2 single point in our DFT code, with a search for lower electronic states, 4 runs (148 to 153 atoms): 28 to 44 s each on 16 vCPUs (AMD EPYC).", "RPBE single point in our DFT code, with a search for lower electronic states, 4 runs (148 to 153 atoms): 17 to 47 s each on 16 vCPUs (AMD EPYC, Intel Xeon 6975P-C).", "HSE06-D3(BJ) single point in our DFT code, with a search for lower electronic states, 3 runs (148 to 150 atoms): 11 to 21 s each on one H200.", "ωB97M-V single point in our DFT code, with a search for lower electronic states, 3 runs (148 to 150 atoms): 18 to 25 s each on one H200.", "HSE06-D3(BJ) single point in our DFT code, with a search for lower electronic states (153 atoms): 600 s on 16 vCPUs (Intel Xeon).", "ωB97M-V single point in our DFT code, with a search for lower electronic states (153 atoms): 448 s on 16 vCPUs (AMD EPYC).", "search for a molecule's low forms with the learned potential OrbMol-v2, 6 runs (2 to 13 atoms): 12 to 18 s each on 8 vCPUs (AMD EPYC).", "r²SCAN+rVV10 relaxation of a molecule in our DFT code, with the learned potential OrbMol-v2 choosing the steps, 6 runs (2 to 13 atoms): 12 to 40 s each on 16 vCPUs (AMD EPYC, Intel Xeon).", "r²SCAN+rVV10 single point of a molecule in our DFT code, with a search for lower electronic states, 6 runs (2 to 13 atoms): 32 to 97 s each on 8 vCPUs (AMD EPYC, Intel Xeon).", "rev-vdW-DF2 single point of a molecule in our DFT code, with a search for lower electronic states, 6 runs (2 to 13 atoms): 18 to 37 s each on 8 vCPUs (AMD EPYC, Intel Xeon).", "RPBE single point of a molecule in our DFT code, with a search for lower electronic states, 6 runs (2 to 13 atoms): 9 to 19 s each on 8 vCPUs (AMD EPYC, Intel Xeon).", "HSE06-D3(BJ) single point of a molecule in our DFT code, with a search for lower electronic states, 6 runs (2 to 13 atoms): 18 to 64 s each on 8 vCPUs (AMD EPYC, Intel Xeon).", "ωB97M-V single point of a molecule in our DFT code, with a search for lower electronic states, 4 runs (2 to 5 atoms): 49 to 128 s each on 8 vCPUs (AMD EPYC, Intel Xeon).", "a run of our DFT code that needed more memory, 2 runs (10 to 13 atoms): 31 to 49 s each on 8 vCPUs (AMD EPYC).", "ωB97M-V single point of a molecule in our DFT code, with a search for lower electronic states, 2 runs (10 to 13 atoms): 19 s each on one H200.", "r²SCAN+rVV10 single point of the bulk crystal in our DFT code, with a search for lower electronic states (2 atoms): 3 s on 16 vCPUs (AMD EPYC).", "rev-vdW-DF2 single point of the bulk crystal in our DFT code, with a search for lower electronic states (2 atoms): 4 s on 16 vCPUs (AMD EPYC).", "RPBE single point of the bulk crystal in our DFT code, with a search for lower electronic states (2 atoms): 3 s on 16 vCPUs (AMD EPYC).", "HSE06-D3(BJ) single point of the bulk crystal in our DFT code, with a search for lower electronic states (2 atoms): 16 s on 16 vCPUs (AMD EPYC).", "ωB97M-V single point of the bulk crystal in our DFT code, with a search for lower electronic states (2 atoms): 17 s on one H200."]}